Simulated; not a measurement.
{"step": "AlH(CH3)2Cl* → AlH(CH3)2* + Cl*", "face": "CoAl(110)", "about": "Part of a network of reactions for the thermal atomic layer deposition of CoAl on itself. The slab was cut from the crystal at rev-vdW-DF2's lattice (a = 2.839 Å), and is 6.2 Å thick, with its lowest 50% of atoms held and Al and Co outermost. It's the face that NiAl and RhAl have lowest in rev-vdW-DF2, and its surface energy is 5% above that of CoAl's own lowest, (210), at the middle of the film's range of chemical potentials. In rev-vdW-DF2's tests of this slab with Cl, CO and an adatom, a finer k-mesh than the energies' moved an energy of adsorption by up to 0.02 eV (0.8%), a wider cell (where the site was the same) by 0.006 eV (0.3%), and more held layers by 0.04 eV (1.9%), where the percentages are of those energies' mean size. The clean slab has no moment in rev-vdW-DF2, but r²SCAN+rVV10 has a magnetic state that is 41 meV an atom lower, which isn't used.", "method": "Plane-wave PAW DFT in our DFT code. rev-vdW-DF2 made the structures and vibrations, from starts that learned potentials proposed, and r²SCAN+rVV10, optB88-vdW and RPBE are single points on those structures. optB88-vdW is close kin to rev-vdW-DF2, so their agreement shows little, and RPBE has no dispersion, so it binds large fragments too weakly. A star marks what is adsorbed. Each fragment is alone in its cell on a clean face, where a film that grows is crowded and rough. Energies are electronic, with no zero-point energy unless they say so. The slab is Al32Co32, with its lowest 32 atoms held, in a cell of 0.91 nm² by 22.5 Å, with a dipole correction. Its k-mesh is 2×2 shifted for structures and 3×3 shifted for energies, which are extrapolated from a Gaussian smearing of 0.2 eV. Each energy had a search for lower electronic states. rev-vdW-DF2's also tested for a magnet, and the other methods have spin only where it found one. Wavenumbers are with the slab held still, so by the reduced mass the stretch of a bond to one of its atoms is too low, by up to about half where that atom is much the lighter. Reactants and products are each at their lowest found, and apart, from runs that aren't among those timed here. For a metal complex that any cycle doses, a whole silane, H2, O2, O3 and N2O, that is only among the forms in which it lands from the gas. Atoms count as bonded within 1.22 times the sum of their covalent radii plus 0.1 Å, and hollows of different stacking aren't told apart.", "search": "The learned potential PET-MAD began 18 scans and 40 guesses with the bonds half made, and refined the lowest, which it also tried at 24 other places. Another learned potential climbed from 32 copies of the lowest tops. DFT tried 3 of the lowest paths, and a lower one may exist. Moves between sites and conformers are taken to be faster than the step. One calculator jumped between all these structures, which is the likely cause of any warning on its trajectory's energy.", "known_errors": ["Against 15 barriers of small molecules on Ru, Rh, Ir and NiAl, derived from measurements (three are those of functionals that match molecular beams, one of them RPBE), the mean absolute error was 0.41 eV (46% of the mean size) in rev-vdW-DF2, 0.50 (55%) in r²SCAN+rVV10, 0.35 (39%) in optB88-vdW and 0.16 (18%) in RPBE. On average rev-vdW-DF2 put the 7 from the gas 0.56 eV (77%) too low, the 5 splittings on the surface 0.29 eV (31%) too low and the 3 recombinations 0.28 eV (22%) too high. In rev-vdW-DF2, 29 differences between them of over 0.2 eV (0.87 on average) were 58% off, and 86% had the right sign. So rev-vdW-DF2 missed our pass mark (0.2 eV and 25%, with differences under 50% off and 85% right in sign). RPBE met it. Trends between faces are barely tested. No measured case had a halogen, a precursor or a large ligand, or was on Mo or a silicide.", "In all 26 whole reactions that were checked against tabulated enthalpies (of metal halides, carbonyls and RuO₄), all four methods put the way from the gaseous precursor to the film too far uphill, by a mean 1.6 to 1.9 eV a molecule (47% to 57% of the mean size). Their spread doesn't show this error, and how it's shared among the steps is unknown.", "A random 162 steps were searched again on PET-MAD alone, about three times as hard and from another seed. In rev-vdW-DF2 its top was over 0.1 eV lower (about 14% of a typical barrier) in 24, and that much higher in 11. Only 10 of the lower ones were converged saddles that lead to the products, and those were at most 0.5 eV lower.", "As a test of the program alone, VASP made r²SCAN+rVV10 single points on the same structures for 1099 steps of smaller fragments without spin. Its barriers differed from our DFT code's by a mean 0.004 eV (0.6% of their mean size), and by at most 0.03."], "outcome": "On the lowest proposed path DFT found no saddle, and its start relaxed straight to the products. The top is no stationary point: DFT relaxed it with its reacting coordinates held where PET-MAD's path was highest, and with springs on any other bond within the adsorbate that was about to part.", "top_above_the_reactants_eV": {"r²SCAN+rVV10": -0.14, "optB88-vdW": -0.08, "RPBE": -0.03}, "reaction_energy_eV": {"rev-vdW-DF2": -0.55, "r²SCAN+rVV10": -0.56, "optB88-vdW": -0.47, "RPBE": -0.5, "range": "0.09 eV, 17% of their mean size (0.09 eV without RPBE)", "signs": "agree"}, "rates": {"about": "By transition-state theory, at kT/h over the highest in free energy of the top and the two sides, with no tunnelling, diffusion or count of equivalent paths. Where two fragments meet, a constant is per site, and is to be multiplied by both coverages. The adsorbate's atoms vibrate harmonically on a rigid slab, with imaginary modes and those under 50 cm⁻¹ raised to that, which understates the entropy of what is loosely bound.", "°C": [200, 300, 400], "forward": {"rev-vdW-DF2_zero_point_change_to_the_top_eV": 0.0, "rev-vdW-DF2_prefactor_over_the_top_at_300_°C_per_s": "1.5e+12", "log10_rate_constant_per_s": {"rev-vdW-DF2": [13.0, 13.0, 12.9], "r²SCAN+rVV10": [13.0, 13.1, 13.1], "optB88-vdW": [12.9, 12.8, 12.7], "RPBE": [12.5, 12.4, 12.4], "range": [0.5, 0.7, 0.7], "range_without_RPBE": [0.1, 0.3, 0.4]}}, "backward": {"rev-vdW-DF2_zero_point_change_to_the_top_eV": 0.02, "rev-vdW-DF2_prefactor_over_the_top_at_300_°C_per_s": "1.9e+12", "log10_rate_constant_per_s": {"rev-vdW-DF2": [7.1, 8.2, 8.8], "r²SCAN+rVV10": [7.0, 8.1, 8.9], "optB88-vdW": [7.9, 8.6, 9.2], "RPBE": [7.1, 8.0, 8.6], "range": [0.9, 0.6, 0.6], "range_without_RPBE": [0.9, 0.5, 0.4]}}}, "in_rev-vdW-DF2": {"apart": {"AlH(CH3)2Cl*": "Al to 2 Al and 1 Co; Cl to 1 Co; H to 1 Co", "AlH(CH3)2*": "Al to 2 Al and 2 Co; H to 1 Co", "Cl*": "Cl to 1 Al and 2 Co"}, "along_the_path": {"top": {"eV_against_the_top_on_the_structures_mesh": 0.0, "parting_Al1–Cl10_Å": 2.7, "bonded": "Al to 2 Al and 1 Co; Cl to 1 Al and 1 Co; H to 1 Co"}, "after": {"eV_against_the_top_on_the_structures_mesh": -0.36, "parting_Al1–Cl10_Å": 3.82, "bonded": "Al to 2 Al and 2 Co; Cl to 1 Al and 2 Co; H to 2 Co"}}, "at_the_top": {"bonds_to_the_slab_Å": {"Al1–Co(s)": [2.48], "Al1–Al(s)": [2.91, 3.12], "Cl10–Co(s)": [2.34], "Cl10–Al(s)": [2.45], "H11–Co(s)": [1.53]}, "own_bonds_Å": {"Al1–C2": 1.98, "Al1–C6": 1.97, "Al1–Cl10": 2.7, "Al1–H11": 1.89}, "bader_charge_e": -0.51, "bader_charges_e": {"Al1": 2.16, "C2": -0.71, "C6": -0.71, "Cl10": -0.72}, "work_function_eV": {"clean": 5.0, "with_it": 4.91}, "d_band_centre_of_the_bonded_atoms_when_clean_eV": -0.72, "largest_move_of_a_slab_atom_Å": 0.15, "wavenumbers_cm-1": "22 43 80 90 92 110 126 147 153 168 207 224 313 549 560 607 651 656 696 892 1170 1177 1381 1387 1391 1398 1761 2909 2912 2978 2978 2990 2998", "structure_Å": "Al1 0.00 0.00 2.26; C2 1.41 1.02 3.19; H3 1.54 0.63 4.22; H4 2.41 1.03 2.72; H5 1.10 2.08 3.27; C6 -1.39 -0.89 3.33; H7 -0.98 -1.30 4.27; H8 -2.18 -0.17 3.60; H9 -1.89 -1.71 2.78; Cl10 1.55 -2.16 1.83; H11 -0.96 1.28 1.24; Al(s) 0.20 -1.63 -0.14; Al(s) 1.96 0.67 -0.08; Co(s) -0.50 0.66 -0.08; Co(s) 2.73 -1.74 -0.15"}}, "notes": ["Past the top further bonds part, to give Al(CH3)2* + Cl* + H*, so the path doesn't end at the equation's products, and any backward rate follows only from detailed balance.", "In rev-vdW-DF2, r²SCAN+rVV10, optB88-vdW, RPBE the top lies below the reactants or the products, so the barrier is only the rise to the higher of those."], "run_times": ["a search for a fragment's poses with the learned potential PET-MAD (75 atoms): 575 s on 16 vCPUs (AMD EPYC).", "a search for a step's saddles with the learned potential PET-MAD (75 atoms): 1,403 s on 16 vCPUs (AMD EPYC).", "rev-vdW-DF2 search for a saddle and its ends in our DFT code, with the learned potential PET-MAD choosing the steps, 2 runs (75 atoms): 255 to 988 s each on 16 vCPUs (AMD EPYC).", "rev-vdW-DF2 relaxation of a slab in our DFT code (64 atoms): 17 s on 16 vCPUs (AMD EPYC).", "rev-vdW-DF2 single point on a slab in our DFT code, with a search for lower electronic states, 3 runs (64 to 75 atoms): 11 to 294 s each on 16 vCPUs (AMD EPYC).", "r²SCAN+rVV10 single point on a slab in our DFT code, with a search for lower electronic states, 2 runs (64 to 75 atoms): 62 to 87 s each on 16 vCPUs (AMD EPYC).", "optB88-vdW single point on a slab in our DFT code, with a search for lower electronic states, 2 runs (64 to 75 atoms): 23 to 36 s each on 16 vCPUs (AMD EPYC).", "RPBE single point on a slab in our DFT code, with a search for lower electronic states, 2 runs (64 to 75 atoms): 15 to 19 s each on 16 vCPUs (AMD EPYC).", "searches for saddles and their ends with a learned potential, and not DFT (75 atoms): 27 s on one shared H100.", "rev-vdW-DF2 force constants of an adsorbate by finite differences in our DFT code, 2 runs (75 atoms): 282 to 371 s each on 16 vCPUs (AMD EPYC)."]}